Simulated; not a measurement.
{"formula": "BaBi2SnS6", "space_group": "R3", "property": "piezoelectric response", "method": {"name": "r²SCAN+rVV10, from the Berry phases and stresses of strained cells, the Born charges and the vibrations at Γ, at 0 K, with the response to a field in r²SCAN", "program": "dft", "known_error": "In our tests of r²SCAN on three crystals like wurtzite, d₃₃ was 2 to 20% from the measured one, and a soft crystal's coefficients, or those whose electrons' and atoms' parts largely cancel, can be much further off."}, "notes": ["The coefficients are the independent ones of one domain, in Voigt's notation, with x along a and y in the plane of a and b. e is for a held strain, and d for a free crystal. Both change sign in the inverted crystal.", "The values leave out spin–orbit coupling.", "The remaining notes are on the crystal's structure and ground state.", "Without spin–orbit coupling, the gap in r²SCAN+rVV10 of a compound of Pb, Bi or Po can be far wider than the real one, as it is in PbTe and Bi₂Te₃.", "With spin–orbit coupling a gap in r²SCAN+rVV10 is usually too narrow, so it needn't be nearer the real one than the gap without."], "structure": {"cell": {"a": 7.082, "c": 18.831}, "sites": [["Ba", "3a", 0, 0, 0], ["Bi", "3a", 0, 0, 0.2113], ["Bi", "3a", 0, 0, 0.7272], ["Sn", "3a", 0, 0, 0.5274], ["S", "9b", 0.0311, 0.3449, 0.1231], ["S", "9b", 0.0894, 0.7219, 0.2843]], "relaxed_in": "r²SCAN+rVV10", "starting_structure": "a calculated one from the Alexandria database"}, "values": {"largest_longitudinal_e_C_per_m2": null, "largest_longitudinal_d_pC_per_N": null, "largest_shear_d_pC_per_N": null, "size_of_hydrostatic_d_pC_per_N": null, "largest_longitudinal_g_mV_m_per_N": null, "largest_thickness_coupling_k2_percent": null, "largest_shear_thickness_coupling_k2_percent": null, "largest_clamped_film_e31f_C_per_m2": null, "largest_harvesting_figure_GPa": null, "e_C_per_m2": null, "d_pC_per_N": null}, "ground_state": {"method": "r²SCAN+rVV10", "program": "dft", "energy_above_hull_meV_per_atom": 112, "magnetic_order": "none"}, "notes_on_the_results": {"notes": ["No reliable coefficients were found. With the atoms free, the lowest eigenvalue of the elastic constants, which counts a shear's constant twice, is 0.0 GPa, which is within its error of zero, so the calculation can't tell whether the crystal is mechanically stable. The lowest eigenvalue belongs to a strain in the proportions ε₄ = 0.3, ε₅ = 0.4, ε₆ = 1, with x along a and y in the plane of a and b. What the strained cells gave in r²SCAN+rVV10 follows. Those numbers are for a cell that is held in this shape, and don't count as results. Elastic constants, with the atoms free and no field: C₁₁ = 71.9, C₁₂ = 62.7, C₁₃ = 45.5, C₃₃ = 66.5, C₄₄ = 18.7, C₁₄ = −7.5 and C₁₅ = 5.4 GPa. Piezoelectric stress coefficients, with x along a and y in the plane of a and b: e₁₁ = −1.55, e₁₄ = −0.75, e₁₅ = 0.24, e₂₂ = −0.13, e₃₁ = −0.63 and e₃₃ = 1.26 C/m²."]}, "run_times": {"this_property": ["r²SCAN+rVV10 finite-difference Γ-point phonons with their ground state (10 atoms, 4×4×4 k-mesh): 99 s on 16 vCPUs (Intel Xeon).", "r²SCAN DFPT permittivity and Born charges with their ground state (10 atoms, 4×4×4 k-mesh, further k-points of its own for the field's response): 53 s on 16 vCPUs (Intel Xeon).", "r²SCAN+rVV10 single point with Berry-phase polarisation (10 atoms, 5×5×5 k-mesh): 14 s on 4 vCPUs (Intel Xeon).", "r²SCAN+rVV10 single point with Berry-phase polarisation, 4 runs (10 atoms, 5×5×5 k-mesh): 6 to 25 s each on 16 vCPUs, summing to 63 s.", "Together these used 58 vCPU-minutes."]}}